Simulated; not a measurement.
{"formula": "Li8PbO6", "space_group": "R-3", "property": "point defect", "of": {"defect": "Sb on Pb's site"}, "method": {"name": "HSE06 supercell at one k-point, with the atoms held where r²SCAN left them after a search in PBEsol, and corrected for its size", "program": "VASP 6.6.1, with our DFT code for the band gap and the permittivities, and pydefect 0.10.1 for the correction"}, "notes": ["Charges from +1 to −1 were calculated, in a supercell of 90 atoms whose images lie 9.9 Å apart. There, at one mean-value k-point, away from Γ, VASP relaxed ten defect structures with PBEsol, and then, with r²SCAN, the best at each charge that the defect held. A relaxation stops, often at its first step in the second functional, once it is predicted to gain under 4 meV more in the first or 8 meV in the second, and that gain is counted. One that runs out of steps may have up to 50 meV left. The size correction (after Kumagai and Oba) uses a static permittivity of 11.9 to 12.2 by axis.", "Only the nearest neighbours are listed, so longer bonds may be left out.", "In such a compound of Pb, HSE06's gap may be too wide as well as too narrow, and the levels' depths err with it.", "The remaining notes are on the crystal's structure and ground state.", "The gap in r²SCAN is typically 20 to 30% too narrow, by our tests."], "caution": "Some of these results are doubtful; see the notes after them.", "values": {"host_band_gap_eV": 4.08, "stable_charges": null, "transition_levels": [{"charges": "+1/-1", "above_valence_band_eV": null, "below_conduction_band_eV": null}]}, "structure": {"cell": {"a": 5.521, "c": 15.626}, "sites": [["Li", "6c", 0, 0, 0.3491], ["Li", "18f", 0.0199, 0.3712, 0.8787], ["Pb", "3a", 0, 0, 0], ["O", "18f", 0.0083, 0.3559, 0.7507]], "relaxed_in": "r²SCAN", "starting_structure": "a measured one from the Crystallography Open Database"}, "ground_state": {"method": "r²SCAN", "program": "our DFT code", "energy_above_hull_meV_per_atom": 0, "magnetic_order": "none"}, "notes_on_the_results": {"notes": ["VASP then ran HSE06 on three of the defect's structures and on the perfect cell, with the atoms held. Those are the states that were stable in r²SCAN or might become so, and the hybrid hasn't tested any other charge. The valence-band top is the perfect cell's highest level, moved by r²SCAN's step from its k-point to the true top, and the gap of 4.1 eV is HSE06's by our DFT code. These values leave out spin–orbit coupling, which widens the ground state's gap by 0.02 eV.", "As the Fermi level rises through the gap, the defect's charge seems to go from +1 to −1. (+1/−1) isn't settled: at a charge of 0, the study in r²SCAN, with self-interaction taken out, traps its electron, and the hybrid binds it less than that study does, and by under 0.6 eV if at all, on a structure from that study. Whatever that state's energy, the charges +1 and −1 cross 3.69 eV above the valence-band top and 0.40 eV below the conduction-band bottom, so the donor level is at least that deep. The charge of −1 may not be stable at all, since the state at a charge of 0 may lie lower.", "Counting from the valence-band top, the study from r²SCAN's energies, in the same gap, has (+1/0) at 3.15 eV. That study's energy at a charge of 0 isn't plain r²SCAN's, whose self-interaction tends to spread a carrier. The trapped electron's energy is taken from its orbital, as calculated in the same structure without that carrier. Not all of that study's levels are settled.", "At a charge of +1, it has 6 O at 2.03 Å, where Pb had 6 O at 2.19 Å. At a charge of −1, it has 6 O at 2.00 to 2.03 Å, where Pb had 6 O at 2.19 Å.", "With self-interaction taken out, the study in r²SCAN traps an electron 0.94 eV from the conduction-band bottom, at a charge of 0. Methods can differ by half an eV or more on such a carrier, even on one structure.", "These further numbers aren't settled. A state at a charge of 0 isn't counted, since a carrier is bound less than in r²SCAN with its self-interaction taken out. If it is counted, then by HSE06's own states, at +1, 0 and −1, the metastable (+1/0) lies 0.21 eV below the conduction-band bottom.", "No starting structure put a second electron into the first one's distortion, so a state with two may lie lower than any here, which would deepen its level or add one."], "on_the_method": {"known_error": "Twenty donors' levels were 0.13 eV from measured ones on average, but the eight deeper than 0.1 eV were 0.3 off and the worst 1.2."}}, "run_times": {"this_property": ["Our DFT code, r²SCAN single point (15 atoms, 4×4×4 k-mesh): 6 s on 4 vCPUs (AMD EPYC).", "Our DFT code, HSE06 single point with band energies (15 atoms, 50 k-points, bands at 2 k-points): 29 s on 16 vCPUs (AMD EPYC).", "Our DFT code, r²SCAN single point with band energies (15 atoms, 196 k-points, bands at 4 k-points): 7 s on 4 vCPUs (AMD EPYC).", "Our DFT code, r²SCAN DFPT Γ-point phonons, permittivity and Born charges with their ground state (15 atoms, 4×4×4 k-mesh, further k-points of its own for the field's response): 15 s on 16 vCPUs (AMD EPYC).", "pydefect, finite-size charge corrections, 16 runs: 2 to 4 s each on 4 vCPUs, summing to 43 s.", "Its runs, timed or not, include those on the perfect crystal, and the semilocal search for the defect's structures."]}}